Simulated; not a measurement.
{"formula": "CaIn2CrF6", "space_group": "Pmmn", "property": "refractive index and optical absorption", "method": {"name": "r²SCAN+U by independent particles, moved to HSE06's gap, without excitons, local fields, phonons or spin–orbit coupling", "program": "dft", "known_error": "We have no test on magnets, and in our tests on 54 other crystals with direct gaps over 1.2 eV, it missed the refractive index measured below the gap by 3% on average."}, "notes": ["In a magnet one shift for all transitions is crude, and those within an ion's own shell, which colour many such crystals, are missing.", "Spin–orbit coupling, which is left out, may change the gap and this spectrum.", "The onsets share the error of HSE06's gap. In our tests on 44 magnetic insulators of 3d metals, HSE06 missed the measured gap, mostly an edge of absorption, by 0.7 eV on average, and was usually too wide.", "The remaining notes are on the crystal's structure and ground state.", "In our tests on five chlorides and bromides, the gap in r²SCAN with a U was up to 1.5 eV too narrow. We have tested no fluoride, whose gap may be several eV too narrow.", "r²SCAN+U can choose the wrong magnetic order, or give one to a crystal that really has none."], "values": {"refractive_index_at_long_wavelengths": 1.79, "electronic_permittivity": 3.2, "refractive_index_at_589_nm": 1.84, "refractive_index_at_589_nm_by_polarisation": {"along a": 1.86, "along b": 1.83, "along c": 1.83}, "birefringence_at_long_wavelengths": 0.021, "birefringence_at_589_nm": 0.024, "abbe_number": 20, "onset_of_direct_absorption_at_1_per_μm_eV": 3.43, "onset_above_band_gap_eV": 0.33, "onset_of_direct_absorption_at_10_per_μm_eV": 4.83, "direct_absorption_at_589_nm_per_μm": 0, "efficiency_of_an_ideal_solar_cell_0.5_μm_thick_by_direct_absorption_percent": 1.6}, "structure": {"origin_choice": 2, "cell": {"a": 5.843, "b": 9.351, "c": 6.121}, "sites": [["Ca", "2a", 0.25, 0.25, 0.2471], ["In", "4e", 0.25, 0.0211, 0.7175], ["Cr", "2b", 0.25, 0.75, 0.2397], ["F", "4e", 0.25, 0.0153, 0.3362], ["F", "4f", 0.5007, 0.25, 0.5365], ["F", "4f", 0.5104, 0.25, 0.9848]], "relaxed_in": "r²SCAN+U (U = 1 eV on Cr)", "starting_structure": "a calculated one from the Alexandria database"}, "ground_state": {"method": "r²SCAN+U", "program": "dft", "energy_above_hull_meV_per_atom": 123, "magnetic_order": "antiferromagnetic"}, "notes_on_the_results": {"notes": ["Every transition is moved up by 1.10 eV, which makes the least direct gap 3.18 eV, as in HSE06. The band gap in HSE06 is 3.10 eV, and without phonons nothing is absorbed between the two.", "The transition across r²SCAN+U's least direct gap is forbidden or nearly so: its Kane energy 2|p|²/m is under 0.01 eV. The first transition at that point whose mean Kane energy is 1 eV or more lies 1.61 eV higher.", "The polarisations' onsets lie close together: their spread, from where one reaches 1 per μm to where all do, is 0.07 eV.", "Up to 10 eV, the mean ε₂, smoothed by 0.1 eV, has peaks of 5.0 at 5.9 eV and 2.4 at 9.4 eV.", "Sunlight (AM1.5G) offers 1.4 mA/cm² above the band gap of 3.10 eV, of which a film 500 nm thick on a mirror, with no reflection at its front, absorbs 0.6 by direct transitions. With only the radiative loss of a perfect absorber with that gap, a film's efficiency would be 1.6%."]}, "run_times": {"this_property": ["HSE06 single point with band energies (40 atoms, 8 k-points, bands at 4 k-points, spin-polarised): 43 s on 32 vCPUs (AMD EPYC).", "r²SCAN+U single point with independent-particle optics (40 atoms, 60 k-points, 30-point k-mesh for the optics, 359 bands, k·p interpolation between the k-points, spin-polarised): 3.7 min on 16 vCPUs (AMD EPYC).", "r²SCAN+U single point with independent-particle optics (40 atoms, 60 k-points, 1 k-point for the optics, 100 empty bands, spin-polarised): 78 s on 16 vCPUs (AMD EPYC).", "Together these used 1.7 vCPU-hours."]}}